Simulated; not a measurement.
{"conductor": "Ni2Si (δ phase)", "space_group": "Pnma", "grain_boundary": "asymmetric 42° boundary (1 0 0)/(3 2 0)", "series": ["Asymmetric high-angle grain boundaries in Ni2Si (δ phase)"], "method_of_the_energies": "Plane-wave PAW DFT in our DFT code, at 0 K, without vibrations or spin–orbit coupling. The periodic cell has 300 atoms, and two boundaries about 16 Å apart, which an inversion makes alike. r²SCAN relaxed its atoms (to 0.015 eV/Å, on a coarser mesh, and without the program's test for saddles) and its third vector. The energies are single points on a mesh of 20 k-points in the whole zone, in a single layer along the normal, with a Gaussian smearing of 0.15 eV extrapolated to none, and with the search for lower electronic states on. Those in PBEsol and RPBE are on r²SCAN's structures, scaled evenly to each method's own bulk volume. The plane waves fade out smoothly around 480 eV in r²SCAN, 450 eV in PBEsol and 450 eV in RPBE. The boundary's energy is the excess over the perfect crystal, strained as each grain is, on the same k-points in the plane, so that much of their error cancels.", "method_of_the_resistance": "Landauer transmission at zero bias between two semi-infinite perfect crystals, from plane-wave PAW DFT in our DFT code, in r²SCAN, PBEsol and LAK (the meta-GGA of Lebeda, Aschebrock and Kümmel), all on one structure. The junction's potential comes from a slab of 477 atoms, with about 15 Å or more of each crystal, k-points that span 38 Å or more, a Gaussian smearing of 0.1 eV and no search for lower electronic states. Each crystal's potential comes from a bulk run of its own. The plane waves fade out smoothly around 480 eV in r²SCAN, 360 eV in PBEsol and 570 eV in LAK. The conductance per area, G, is averaged over the electrons' energies at 300 K, with the atoms at rest, and is summed over 58 inequivalent k-points in r²SCAN, on a fixed mesh of 14×8. With G₁ and G₂ the perfect crystals' ballistic conductances, the specific resistance is 1/G − (1/G₁ + 1/G₂)/2, a formula that takes the arriving electrons' directions to be randomised. 1 fΩ m² is 10⁻¹⁵ Ω m². The junction is one boundary of the periodic cell, cut midway to the next on each side, and not relaxed again. The program's second, refined self-consistent run was left out.", "structure_found_by": "Learned potentials only proposed the structures. 4 independent searches, and one more from their best, made 8,570 trials on the learned PET-MAD-XS, many with annealing, that varied the grains' slide and the boundary's number of atoms, and exchanged unlike atoms, at the crystal's own composition. The learned PET-MAD ranked the best, and another learned potential annealed the lowest again. r²SCAN relaxed 22 candidates, and this is the lowest that ended soundly, as the relaxation's mesh ranked them. No larger repeat was tried, and the search kept the boundary to a layer about 10 Å thick.", "tests": "These tests began from our usual meshes, which have a single layer of k-points along the normal. We tested one randomly drawn high-angle boundary in each of nine conductors, in r²SCAN. Grains about 1.7 times as thick changed the energy by at most 3%. Outside MoSi2, they changed the resistance by 4% in Cu and by under 2% in the rest. In six, 18 Å of each crystal in place of 11, and a finer sum over k-points, each changed the resistance by under 1%. MoSi2's changed by 7% with a longer slab and by 2% with a finer sum. Searches twice as long, from other seeds, changed the energy by at most 1.9% for eight boundaries in elemental metals and eight in compounds, but two of their resistances by 5 and 9%. For one boundary each in CoAl, RhAl, IrAl, NiSi and NiSi2, 22 Å of each crystal in place of 15 changed the resistance by at most 0.4%, though a crystal's potential had strayed by up to 0.5 eV. On 15 ordered grain boundaries in 11 conductors, 25 Å of each crystal in the slab changed the resistance by at most 0.5%. As a second code, SIESTA with TBtrans repeated 21 of our smaller general boundaries and faults in PBEsol, on the same structures and by the same formula. Of those, 9 had guests, and all were drawn at random. Our DFT code's whole resistance differed from SIESTA's by a median 0.9%, and by at most 19%.", "lab_check": "We found no usable measurement of the resistance of a boundary or fault in such a compound. On elemental metals' clean boundaries this method missed its lab check, as in earlier studies, since real polycrystals resisted up to several times as much. These energies haven't been compared with measurements.", "geometry": {"chosen": "At random, from the boundaries with unlike planes on the two sides that fit a small periodic cell, are turned by over 15° and lie over 10° from a symmetric one. It stands for a general boundary, but isn't a draw from a real film's.", "lower grain": {"plane": "(1 0 0)", "along_x": "[0 0 -1]"}, "upper grain": {"plane": "(3 2 0)", "along_x": "[0 0 -1]"}, "disorientation_deg": 42, "that_smallest_equivalent_rotation's_axis_from_the_boundary's_normal_deg": 90, "largest_strain_of_either_grain_in_the_plane_percent": 0.18, "r²SCAN_lattice_constants_A": [4.932, 3.698, 7.009]}, "doubts": ["Some of these results are doubtful; see the notes after them."], "energy_J_m2": {"r²SCAN": 1.03, "PBEsol": 1.05, "RPBE": 0.86}, "resistance": {"r²SCAN": {"specific_resistance_fOhm_m2": 1.95, "conductance_per_fOhm_m2": 0.291, "perfect_crystal's_ballistic_conductance_per_fOhm_m2": {"lower grain": 0.674, "upper grain": 0.67}, "percent_of_channels_reflected": {"lower grain": 56.8, "upper grain": 56.5}, "percent_that_must_reflect_for_want_of_a_channel_at_the_same_wavevector_of_this_cell": {"lower grain": 7.0, "upper grain": 7.0}, "change_in_the_resistance_on_every_other_k_point_percent": 3.0}, "PBEsol": {"specific_resistance_fOhm_m2": 1.93, "conductance_per_fOhm_m2": 0.2933, "perfect_crystal's_ballistic_conductance_per_fOhm_m2": {"lower grain": 0.68, "upper grain": 0.675}, "percent_of_channels_reflected": {"lower grain": 56.9, "upper grain": 56.5}, "percent_that_must_reflect_for_want_of_a_channel_at_the_same_wavevector_of_this_cell": {"lower grain": 7.0, "upper grain": 6.0}, "change_in_the_resistance_on_every_other_k_point_percent": 2.9}, "LAK": {"specific_resistance_fOhm_m2": 1.99, "conductance_per_fOhm_m2": 0.285, "perfect_crystal's_ballistic_conductance_per_fOhm_m2": {"lower grain": 0.661, "upper grain": 0.657}, "percent_of_channels_reflected": {"lower grain": 56.9, "upper grain": 56.6}, "percent_that_must_reflect_for_want_of_a_channel_at_the_same_wavevector_of_this_cell": {"lower grain": 8.0, "upper grain": 7.0}, "change_in_the_resistance_on_every_other_k_point_percent": 3.3}}, "its_range_across_methods_as_percent_of_their_mean": 3.0, "resistivity_that_one_such_boundary_across_a_line_every_10_nm_would_add_uOhm_cm": {"r²SCAN": 19.5, "PBEsol": 19.3, "LAK": 19.9}, "resistance_over_that_of_a_wall_that_scatters_every_electron_at_random": {"r²SCAN": 1.3, "PBEsol": 1.3, "LAK": 1.3}, "copper_by_the_same_methods": {"of": "the mean of six asymmetric high-angle grain boundaries", "specific_resistance_fOhm_m2": {"r²SCAN": 0.185, "PBEsol": 0.184, "LAK": 0.19}, "this_one's_over_that": {"r²SCAN": 11, "PBEsol": 10, "LAK": 10}}, "another_form_of_this_boundary": {"about": "In r²SCAN, the highest form on which one of the searches ended, as the relaxation's mesh ranked them.", "energy_J_m2": 1.06, "specific_resistance_fOhm_m2": 2.23}, "the_boundary": {"about": "In r²SCAN, against the perfect crystal with as many atoms. An atom is disturbed if its dozen or so nearest neighbours lie, as a root mean square, over 0.23 Å from their places on either side, where one of the wrong element counts as missing.", "repeat's_area_A2": 103.8, "excess_volume_A3_per_A2": 0.32, "disturbed_atoms_per_nm2": 77.0, "thickness_of_their_layer_A": 10.8, "change_in_pairs_within_2.47_A_per_nm2": {"Si–Si": 0.0, "Si–Ni": 7.7, "Ni–Ni": 15.4}, "shortest_distances_A": {"Si–Si": {"here": 2.59, "in_the_bulk": 3.11}, "Si–Ni": {"here": 2.12, "in_the_bulk": 2.29}, "Ni–Ni": {"here": 2.37, "in_the_bulk": 2.54}}, "roomiest_hole's_distance_to_its_atoms_A": {"here": 1.98, "in_the_bulk": 1.67}}, "structure": {"repeat_in_the_plane_A": [[7.0088, 0.0, 0.0], [0.0, 14.8169, 0.0]], "lower_crystal": {"fills_the_heights_below_A": 0.0, "vectors_A": [[0.0, 3.7042, 0.0], [-7.0088, 0.0, 0.0], [0.0, 0.0, 4.926]], "atoms_A": [["Si", 6.208, 8.335, -1.032], ["Si", 0.801, 10.187, -3.894], ["Si", 4.305, 8.335, -3.495], ["Si", 2.704, 10.187, -1.431], ["Ni", 1.444, 8.335, -0.209], ["Ni", 5.564, 10.187, -4.717], ["Ni", 2.06, 8.335, -2.672], ["Ni", 4.949, 10.187, -2.254], ["Ni", 3.924, 8.335, -0.842], ["Ni", 3.085, 10.187, -4.084], ["Ni", 6.589, 8.335, -3.305], ["Ni", 0.42, 10.187, -1.621]]}, "atoms_between_A": [["Ni", 5.583, 6.472, 0.205], ["Ni", 5.567, 10.181, 0.215], ["Ni", 5.571, 2.824, 0.215], ["Ni", 5.527, 13.862, 0.227], ["Ni", 3.066, 13.894, 0.818], ["Ni", 3.086, 6.48, 0.824], ["Ni", 3.074, 10.2, 0.847], ["Ni", 3.101, 2.77, 0.855], ["Si", 0.794, 13.874, 0.952], ["Si", 0.8, 6.488, 1.029], ["Si", 0.822, 2.793, 1.039], ["Si", 0.793, 10.182, 1.081], ["Si", 4.295, 12.045, 1.423], ["Si", 4.314, 4.631, 1.438], ["Si", 4.294, 8.346, 1.441], ["Si", 4.3, 0.913, 1.46], ["Ni", 6.6, 0.932, 1.527], ["Ni", 6.595, 4.631, 1.642], ["Ni", 6.572, 12.025, 1.642], ["Ni", 6.573, 8.34, 1.658], ["Ni", 2.051, 8.329, 2.242], ["Ni", 2.074, 4.636, 2.243], ["Ni", 2.064, 12.071, 2.261], ["Ni", 2.072, 0.905, 2.272], ["Ni", 4.935, 6.496, 2.654], ["Ni", 4.953, 10.214, 2.678], ["Ni", 4.98, 2.766, 2.697], ["Ni", 4.889, 13.869, 2.726], ["Ni", 0.405, 13.882, 3.157], ["Ni", 0.411, 6.476, 3.264], ["Ni", 0.471, 2.741, 3.314], ["Ni", 0.422, 10.225, 3.363], ["Si", 2.711, 10.208, 3.419], ["Si", 2.734, 2.77, 3.474], ["Si", 2.685, 6.492, 3.526], ["Si", 2.649, 13.889, 3.619], ["Si", 6.187, 0.878, 3.747], ["Si", 6.243, 4.581, 3.906], ["Si", 6.216, 8.36, 3.944], ["Si", 6.173, 12.102, 3.946], ["Ni", 3.957, 4.654, 4.061], ["Ni", 3.923, 8.345, 4.064], ["Ni", 3.919, 0.9, 4.161], ["Ni", 3.91, 12.055, 4.186], ["Ni", 1.497, 4.68, 4.699], ["Ni", 1.42, 8.271, 4.723], ["Ni", 1.334, 12.192, 4.752], ["Ni", 1.3, 0.751, 4.782], ["Ni", 5.597, 6.462, 5.067], ["Ni", 5.485, 10.244, 5.153], ["Ni", 5.699, 2.564, 5.164], ["Ni", 5.783, 14.019, 5.229], ["Ni", 3.013, 10.2, 5.61], ["Ni", 3.23, 2.81, 5.652], ["Ni", 3.092, 6.563, 5.818], ["Ni", 3.1, 13.866, 5.859], ["Si", 0.741, 10.208, 5.943], ["Si", 0.904, 2.694, 5.971], ["Si", 0.806, 6.505, 6.227], ["Ni", 6.637, 4.528, 6.3], ["Si", 4.347, 4.673, 6.357], ["Si", 4.236, 8.481, 6.361], ["Ni", 6.534, 8.391, 6.447], ["Si", 4.433, 0.922, 6.454], ["Si", 0.897, 13.887, 6.47], ["Si", 4.238, 11.968, 6.579], ["Ni", 6.533, 12.051, 6.652], ["Ni", 2.212, 1.139, 7.094], ["Ni", 6.678, 0.909, 7.1], ["Ni", 2.147, 4.531, 7.111], ["Ni", 1.979, 11.732, 7.152], ["Ni", 2.061, 8.561, 7.275], ["Ni", 5.101, 6.585, 7.447], ["Ni", 4.948, 13.861, 7.581], ["Ni", 5.066, 2.859, 7.605], ["Ni", 3.884, 10.164, 8.014], ["Si", 2.875, 6.485, 8.151], ["Ni", 0.189, 10.124, 8.24], ["Ni", 0.596, 2.916, 8.302], ["Ni", 2.551, 13.728, 8.352], ["Si", 6.51, 5.11, 8.401], ["Ni", 0.365, 7.226, 8.472], ["Si", 5.521, 8.628, 8.605], ["Si", 2.879, 2.907, 8.7], ["Si", 0.583, 12.455, 8.782], ["Ni", 3.982, 0.921, 8.901], ["Ni", 4.126, 4.756, 8.915], ["Ni", 5.388, 11.914, 8.989], ["Si", 1.295, 0.712, 9.051], ["Ni", 6.398, 14.386, 9.389], ["Si", 2.042, 9.608, 9.426], ["Ni", 1.594, 4.923, 9.522], ["Si", 5.933, 1.866, 9.58], ["Ni", 5.049, 6.773, 9.981], ["Ni", 2.278, 7.423, 10.021], ["Si", 4.069, 13.657, 10.044], ["Ni", 6.264, 4.022, 10.209], ["Ni", 4.123, 9.126, 10.273], ["Ni", 3.253, 11.488, 10.299], ["Ni", 0.695, 11.081, 10.588], ["Ni", 6.887, 8.72, 10.589], ["Si", 0.223, 6.38, 10.591], ["Ni", 1.572, 13.49, 10.619], ["Ni", 4.029, 2.927, 10.813], ["Si", 5.496, 10.709, 10.953], ["Ni", 2.457, 0.979, 10.966], ["Si", 1.631, 3.128, 11.002], ["Ni", 5.001, 0.519, 11.264], ["Ni", 5.97, 12.941, 11.286], ["Ni", 3.145, 5.275, 11.475], ["Si", 0.233, 0.27, 11.532], ["Si", 3.731, 7.468, 11.813], ["Ni", 6.555, 2.445, 11.958], ["Ni", 2.35, 9.594, 12.034], ["Si", 5.215, 4.536, 12.132], ["Ni", 0.608, 4.774, 12.165], ["Si", 1.989, 11.911, 12.271], ["Ni", 1.475, 7.192, 12.287], ["Ni", 5.904, 6.81, 12.439], ["Ni", 3.275, 13.991, 12.632], ["Ni", 4.993, 9.178, 12.65], ["Ni", 4.21, 11.596, 12.658], ["Si", 3.808, 1.523, 12.877], ["Si", 0.237, 8.953, 12.878], ["Ni", 6.784, 11.224, 13.001], ["Ni", 0.72, 13.575, 13.174], ["Ni", 1.499, 1.218, 13.224], ["Ni", 2.55, 3.513, 13.246], ["Si", 5.422, 13.382, 13.412], ["Ni", 5.959, 0.797, 13.663], ["Ni", 4.122, 5.608, 13.84], ["Si", 1.862, 5.648, 13.843], ["Ni", 5.023, 3.148, 13.954], ["Si", 0.303, 3.014, 14.025], ["Ni", 3.143, 7.938, 14.047], ["Si", 3.774, 10.129, 14.308], ["Ni", 6.573, 5.21, 14.391], ["Ni", 1.53, 9.967, 14.474], ["Ni", 2.55, 12.312, 14.528], ["Ni", 0.647, 7.481, 14.621], ["Si", 5.37, 7.4, 14.624], ["Si", 1.925, 14.533, 14.864], ["Ni", 6.054, 9.595, 14.921], ["Ni", 4.176, 14.367, 15.06], ["Ni", 5.03, 11.884, 15.104], ["Ni", 3.153, 1.898, 15.135], ["Si", 0.31, 11.777, 15.177], ["Ni", 6.662, 13.987, 15.457], ["Si", 3.806, 4.118, 15.579], ["Ni", 1.511, 3.994, 15.679], ["Ni", 0.684, 1.483, 15.718]], "upper_crystal": {"fills_the_heights_above_A": 15.784, "vectors_A": [[-7.0088, 0.0, 0.0], [0.0, -14.8169, 0.0], [0.0, -6.0288, 1.2295]], "atoms_A": [["Si", 3.8, 4.114, 15.54], ["Si", -1.605, 7.392, 14.627], ["Si", 1.899, 5.749, 13.696], ["Si", 0.296, 5.757, 16.471], ["Ni", -0.963, 3.568, 16.157], ["Ni", 3.158, 7.938, 14.01], ["Ni", -0.347, 5.203, 14.313], ["Ni", 2.542, 6.303, 15.854], ["Ni", 1.518, 3.986, 15.682], ["Ni", 0.677, 7.52, 14.485], ["Ni", 4.182, 5.62, 13.838], ["Ni", -1.987, 5.886, 16.329]]}}, "notes_on_the_results": {"doubts": ["The disturbed atoms spread over 11 Å, which leaves on average only 5 Å of undisturbed crystal between one boundary and the next, so thicker grains may give other values.", "In r²SCAN another form, within 0.03 J/m² of this one, resists 14% more.", "In PBEsol: a crystal's potential in the slab strays from its bulk's by over 0.15 eV somewhere, so the slab may be too short."]}, "run_times": ["r²SCAN relaxation of the bulk, in our DFT code (12 atoms): 9 s on one H100.", "r²SCAN relaxation of the two strained crystals, in our DFT code (12 atoms): 39 s on one H100.", "search for the boundary's low forms, on the learned potentials PET-MAD-XS and PET-MAD, 5 runs: 7,252 to 7,350 s each on 32 vCPUs (AMD EPYC, Intel Xeon).", "anneals by molecular dynamics, and relaxations with a learned potential, and not DFT, 3 runs (288 to 312 atoms): 583 to 666 s each on one shared H100.", "r²SCAN relaxation of a form of the boundary, in our DFT code, 22 runs (288 to 312 atoms): 15 to 27 s each on one H100.", "r²SCAN single points of the grains' perfect crystals, in our DFT code, 2 runs (12 atoms): 8 to 20 s each on one H100.", "r²SCAN single point of the bicrystal, in our DFT code, 2 runs (288 to 300 atoms): 89 to 116 s each on one H100.", "PBEsol relaxation of the bulk, in our DFT code (12 atoms): 12 s on one H100.", "PBEsol single point of the bicrystal, in our DFT code (300 atoms): 78 s on one H100.", "PBEsol single points of the grains' perfect crystals, in our DFT code (12 atoms): 22 s on one H100.", "RPBE relaxation of the bulk, in our DFT code (12 atoms): 13 s on one H100.", "RPBE single point of the bicrystal, in our DFT code (300 atoms): 72 s on one H100.", "RPBE single points of the grains' perfect crystals, in our DFT code (12 atoms): 14 s on one H100.", "r²SCAN transmission in our DFT code, 2 runs (471 to 477 atoms): 382 to 388 s each on one H100.", "PBEsol transmission in our DFT code (477 atoms): 308 s on one H100.", "LAK transmission in our DFT code (477 atoms): 460 s on one H100."]}